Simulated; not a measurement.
{"formula": "Y3NbO7", "space_group": "C222_1", "property": "second-order optical susceptibility", "method": {"name": "r²SCAN perturbation theory to third order, for the electrons at low frequency with the ions held", "program": "The DFT code, with our own scripts for the figures over directions", "known_error": "In our tests on 17 crystals with gaps over 1.5 eV in r²SCAN, a main entry was typically 15% from the one measured with infrared light and at worst 3 times it, in NaNO₂, and small entries were far rougher."}, "notes": ["The response has local fields but no excitons, and keeps r²SCAN's own gap, which is about 3.4 eV on its k-mesh, though a mesh can miss the band edges.", "d is half of χ⁽²⁾, in Voigt's notation with x, y and z along a, b and c. Symmetry, and Kleinman's at low frequency, gives the entries that aren't listed, and all change sign in the inverted crystal.", "A powder's d is Kurtz and Perry's root mean square over orientations, which ignores phase matching. The largest d is a size, without its sign.", "Miller's ratio is the powder's d over the cube of the mean linear susceptibility.", "The remaining notes are on the crystal's structure and ground state.", "In a wide-gap oxide of Ti, V, Nb, Ta, Mo or W, the gap in r²SCAN is typically 0 to 15% below the measured edge of absorption, by our tests."], "structure": {"cell": {"a": 7.514, "b": 10.486, "c": 7.428}, "sites": [["Y", "4a", 0.0353, 0, 0], ["Y", "8c", 0.2322, 0.2681, 0.759], ["Nb", "4a", 0.5024, 0, 0], ["O", "4b", 0, 0.1289, 0.25], ["O", "4b", 0, 0.5691, 0.25], ["O", "4b", 0, 0.8604, 0.25], ["O", "8c", 0.1787, 0.372, 0.0447], ["O", "8c", 0.2057, 0.3769, 0.4767]], "relaxed_in": "r²SCAN", "starting_structure": "a calculated one from the Alexandria database"}, "values": {"powder_d_pm_per_V": 0.04, "largest_d_with_pump_and_harmonic_polarised_alike_pm_per_V": 0.05, "light_polarised_for_that_d": "at θ = 55° from z and φ = 45° from x", "d_pm_per_V": {"d14": -0.05}, "refractive_indices_for_light_polarised": {"along a": 2.105, "along b": 2.104, "along c": 2.063}, "miller_ratio_pm_per_V": 0.001}, "ground_state": {"method": "r²SCAN", "program": "dft", "energy_above_hull_meV_per_atom": 7, "magnetic_order": "none"}, "run_times": {"this_property": ["r²SCAN DFPT Raman tensors and χ⁽²⁾ with their ground state (22 atoms, 3×3×3 k-mesh, 100-point k-mesh for the density and further k-points of its own for the field's response): 2.5 min on 16 vCPUs (AMD EPYC)."]}}